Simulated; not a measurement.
{"material": "amorphous SiO₂/largely crystalline HfO₂ with an oxide layer of 75% Al and 25% P", "family": "dipole layers between amorphous silica and largely crystalline hafnia", "design": {"dopant": "Al", "codopant": "P", "share": 25}, "added_cations_1e14_per_cm2": {"Al": 5.44, "P": 1.81}, "method": "Learned potentials made this structure. NEP89 quenched the two films, and PET-MAD relaxed them, and then, with every mass set to 25 u, melted the middle of the stack at 5000 K, held it at 3200 K for 4.5 ps, cooled it to 1400 K in 9 ps and then to 100 K, and relaxed it. r²SCAN at 500 eV (PAW, Γ point, dipole correction) then relaxed it for up to 12 steps, towards 0.12 eV/Å. Atoms tagged 0 stayed where the potentials put them, and those tagged 2 moved as one body. The undoped stacks' and crystalline oxides' values were calculated beforehand in the DFT code, with the same PAW files. A threshold shift is the vacuum step of a blank, which is the same stack with a layer of HfO₂, less this stack's. In trials with P alone, no chain of bonds joined the silica to the hafnia in 3 of 16 cells. The shift of such a cell is that of two separate faces with the oxide between them, and not of a bonded gate stack.", "check_against_measurements": "This method missed its check: for six elements, differences between mean shifts were 0.32 V off, where 0.25 was allowed and predicting no change gives 0.44. That supports a large change's direction, and not its size. The other quantities are unchecked. Measured with Al alone, in other stacks: +40 mV for each 10¹⁴/cm² (Suarez-Segovia et al., IEEE Electron Device Letters), and +0.12 V for 0.56 nm of its oxide (Zheng et al., IEEE Transactions on Electron Devices, 2022). No measured shift was compared for P.", "limits": "There is no silicon channel, gate metal or fixed charge, and the layer was put at the interface by hand. The potentials have no explicit long-range electrostatics. PET-MAD's energies favour large dipoles more than r²SCAN's do, so it probably exaggerates differences between layers. The slab's free faces can set its gap. The melt's height is fixed by an assumed volume for each oxide, which the added thickness mostly repeats.", "note": "This is one small glass. Its step scatters from glass to glass by 0.6 to 1.2 V, depending on the layer, so only the mean of many is a prediction. A state's shares are as the DFT code divides it among the atoms, and another division would give other shares.", "zero_of_the_shifts": "The blank only adds HfO₂ to HfO₂, which should shift nothing, yet its vacuum step lies 0.26 ± 0.05 V from that of the stack with no layer, for an unknown cause. So the zero of these shifts is unsure by about that much, and those from the blank were mostly more negative than the measured ones.", "threshold_shift_of_all_cells_V": {"mean": 0.041, "standard_error": 0.094, "cells": 127, "mean_from_the_stack_with_no_layer": 0.302}, "r2SCAN": {"vacuum_step_hafnia_less_silica_eV": 0.22, "slab_gap_eV": 4.5, "highest_filled_state_shares": {"Si": 0.0, "O": 0.96, "Hf": 0.04, "Al": 0.0, "P": 0.0}, "lowest_empty_state_shares": {"Si": 0.0, "O": 0.37, "Hf": 0.62, "Al": 0.01, "P": 0.0}, "threshold_shift_V": -0.616, "largest_force_left_eV_per_angstrom": 0.091, "dopants": {"Al": {"effective_coordination_number": 4.16, "oxygen_bond_angstrom": 1.8, "share_of_its_oxygens_on_Si": 0.39, "share_of_its_oxygens_on_Hf": 0.65}, "P": {"effective_coordination_number": 3.93, "oxygen_bond_angstrom": 1.537, "share_of_its_oxygens_on_Si": 0.12, "share_of_its_oxygens_on_Hf": 0.75}}, "Si_O_Si_bridges": 42, "oxygens_on_one_Si": 12, "O_O_bonds": 0}, "structure_from_the_learned_potentials": {"cell_angstrom": [10.5, 10.5, 30.0], "elements": "Si O O Si Si Si Si O O Si Si O Si O O O O O O Si O O Si O O O O Si O Si O Si O O O O O O Si O O O Si O Si O Si Si O Si O Si Si O O Si O O O O O O O Si O Si O O O O O O O O O O Hf O O O O O O Hf Hf O Hf Hf Hf Hf O Hf O O Hf Hf Hf O O O O O O Hf Hf O O O O O O O Hf O O Hf O O O O O Hf O Hf O O O O O O O Hf O Hf O Hf Hf O O O Hf O Hf Hf O O Al O O Al Al O O O O Al O O O Al O P P Al O O", "tags": "1110011111001010100011011001101010001010101110000111001010011011011101011112112112111111121112112111212211211121221112212111221212211211211122111111111111111111111111", "positions_angstrom": [[1.992, 9.352, 12.728], [4.149, 4.562, 10.772], [4.567, 7.135, 10.687], [3.596, 3.694, 6.691], [5.059, 10.08, 8.511], [7.758, 4.634, 12.026], [2.477, 4.686, 16.56], [8.614, 10.288, 12.222], [0.324, 0.234, 14.68], [3.562, 5.999, 11.267], [6.963, 6.134, 8.278], [6.933, 4.547, 8.569], [9.676, 9.66, 11.168], [4.485, 0.013, 5.301], [0.085, 5.623, 14.147], [4.47, 0.942, 7.815], [2.439, 0.596, 12.875], [0.477, 1.61, 7.958], [4.698, 9.013, 7.363], [1.615, 8.083, 7.15], [3.428, 6.19, 12.852], [2.139, 6.089, 10.473], [4.222, 6.594, 6.644], [10.264, 5.826, 9.414], [8.106, 3.801, 10.688], [10.227, 4.294, 7.3], [6.672, 10.283, 8.677], [4.688, 8.696, 11.135], [4.34, 2.436, 13.35], [5.058, 1.201, 6.298], [8.835, 4.096, 13.09], [3.952, 9.093, 5.899], [9.965, 10.492, 9.803], [4.401, 7.62, 5.363], [2.312, 8.982, 5.941], [0.42, 6.954, 7.077], [1.19, 3.633, 16.939], [8.428, 6.353, 7.576], [4.289, 3.273, 9.822], [5.656, 6.439, 7.386], [3.292, 8.842, 11.949], [4.059, 3.789, 8.239], [3.86, 1.299, 12.175], [3.534, 2.062, 10.767], [7.228, 3.263, 9.452], [4.502, 2.638, 5.847], [7.608, 0.792, 7.779], [0.862, 3.185, 7.775], [8.03, 2.126, 8.65], [7.517, 7.556, 10.942], [0.629, 9.424, 11.882], [0.948, 5.038, 10.196], [9.959, 5.845, 7.816], [2.048, 3.235, 6.675], [8.959, 8.247, 10.782], [10.395, 0.1, 8.212], [6.939, 7.126, 9.525], [1.39, 3.783, 9.202], [3.802, 5.15, 6.043], [4.411, 9.664, 9.879], [5.92, 8.464, 14.021], [8.996, 0.065, 7.349], [3.795, 3.696, 16.626], [5.963, 2.969, 13.479], [0.916, 9.347, 7.951], [10.441, 4.282, 13.163], [5.797, 2.665, 9.908], [6.381, 8.675, 11.516], [6.688, 1.162, 6.462], [0.452, 4.579, 11.661], [2.917, 7.122, 7.559], [7.717, 6.244, 11.866], [3.166, 7.809, 21.038], [9.67, 8.961, 17.526], [5.01, 0.172, 12.2], [6.742, 0.28, 24.699], [0.133, 4.925, 18.436], [9.455, 1.896, 19.576], [8.672, 6.056, 23.059], [0.985, 0.726, 17.842], [2.257, 5.604, 17.851], [9.936, 4.016, 22.318], [5.843, 3.483, 15.019], [7.967, 3.197, 19.158], [8.507, 8.316, 19.054], [8.392, 5.537, 15.299], [9.522, 9.718, 15.681], [5.96, 6.146, 19.679], [0.227, 2.418, 21.217], [5.27, 5.856, 23.569], [9.799, 9.81, 19.889], [5.574, 2.404, 21.764], [4.692, 7.378, 18.666], [3.582, 9.447, 23.527], [5.88, 10.159, 19.984], [10.329, 5.919, 21.621], [7.609, 7.634, 22.353], [8.628, 4.092, 17.509], [6.502, 2.547, 17.506], [6.358, 4.059, 20.123], [6.654, 4.857, 24.543], [3.275, 1.839, 18.145], [0.374, 7.557, 22.823], [5.502, 9.898, 23.509], [2.732, 6.922, 19.35], [6.746, 8.384, 20.545], [7.416, 2.722, 22.61], [6.152, 6.208, 21.754], [3.893, 5.21, 19.908], [9.158, 7.582, 20.927], [1.994, 2.519, 22.444], [0.667, 6.486, 19.648], [2.746, 0.591, 22.272], [6.068, 7.927, 23.679], [0.693, 2.992, 13.696], [6.727, 0.454, 16.811], [1.246, 3.757, 20.014], [6.388, 0.312, 21.892], [4.628, 4.143, 22.546], [7.663, 10.189, 15.047], [3.516, 6.588, 24.071], [2.89, 4.113, 21.419], [1.91, 8.403, 14.007], [6.861, 10.251, 13.152], [8.551, 9.313, 22.97], [9.895, 0.848, 22.414], [1.52, 0.823, 20.536], [8.907, 2.443, 24.649], [2.635, 8.734, 18.204], [1.843, 5.682, 22.037], [4.462, 1.334, 23.096], [2.712, 0.122, 19.053], [6.251, 1.683, 19.818], [8.184, 0.972, 23.53], [8.819, 0.812, 16.991], [10.184, 9.356, 21.817], [8.308, 4.099, 23.744], [5.699, 4.959, 17.912], [3.932, 10.377, 20.712], [7.315, 9.912, 18.55], [2.466, 7.715, 22.827], [1.461, 9.646, 22.575], [4.842, 3.218, 18.701], [6.932, 4.63, 16.405], [10.391, 6.091, 16.676], [5.982, 8.718, 16.545], [1.877, 2.015, 17.064], [5.219, 0.955, 15.643], [7.595, 6.631, 18.623], [4.336, 8.616, 17.471], [9.825, 0.428, 18.465], [9.556, 7.752, 14.975], [4.754, 10.21, 18.209], [2.535, 1.773, 15.424], [3.99, 2.629, 20.49], [4.257, 2.376, 15.412], [6.281, 4.222, 12.545], [9.238, 4.649, 19.914], [2.48, 5.521, 15.232], [1.358, 1.484, 14.149], [4.017, 7.819, 15.608], [5.599, 7.801, 15.338], [9.721, 6.265, 15.316], [2.863, 6.942, 14.324], [6.915, 1.734, 13.244], [6.046, 6.377, 15.511]]}, "structure_after_r2SCAN": {"cell_angstrom": [10.5, 10.5, 30.0], "elements": "Si O O Si Si Si Si O O Si Si O Si O O O O O O Si O O Si O O O O Si O Si O Si O O O O O O Si O O O Si O Si O Si Si O Si O Si Si O O Si O O O O O O O Si O Si O O O O O O O O O O Hf O O O O O O Hf Hf O Hf Hf Hf Hf O Hf O O Hf Hf Hf O O O O O O Hf Hf O O O O O O O Hf O O Hf O O O O O Hf O Hf O O O O O O O Hf O Hf O Hf Hf O O O Hf O Hf Hf O O Al O O Al Al O O O O Al O O O Al O P P Al O O", "tags": "1110011111001010100011011001101010001010101110000111001010011011011101011112112112111111121112112111212211211121221112212111221212211211211122111111111111111111111111", "positions_angstrom": [[1.98, 9.367, 12.71], [4.164, 4.578, 10.756], [4.593, 7.164, 10.709], [3.596, 3.694, 6.691], [5.059, 10.08, 8.511], [7.79, 4.666, 12.009], [2.481, 4.664, 16.473], [8.624, 10.297, 12.195], [0.321, 0.277, 14.575], [3.572, 6.022, 11.236], [6.963, 6.134, 8.278], [6.933, 4.547, 8.569], [9.682, 9.667, 11.146], [4.485, 0.013, 5.301], [0.092, 5.683, 14.093], [4.47, 0.942, 7.815], [2.433, 0.614, 12.809], [0.477, 1.61, 7.958], [4.698, 9.013, 7.363], [1.615, 8.083, 7.15], [3.389, 6.199, 12.811], [2.172, 6.108, 10.397], [4.222, 6.594, 6.644], [10.271, 5.836, 9.406], [8.132, 3.821, 10.673], [10.227, 4.294, 7.3], [6.672, 10.283, 8.677], [4.694, 8.738, 11.153], [4.344, 2.449, 13.257], [5.058, 1.201, 6.298], [8.866, 4.114, 13.065], [3.952, 9.093, 5.899], [9.973, 10.517, 9.795], [4.401, 7.62, 5.363], [2.312, 8.982, 5.941], [0.42, 6.954, 7.077], [1.195, 3.612, 16.836], [8.428, 6.353, 7.576], [4.298, 3.284, 9.815], [5.656, 6.439, 7.386], [3.271, 8.843, 11.932], [4.059, 3.789, 8.239], [3.854, 1.296, 12.117], [3.529, 2.062, 10.713], [7.239, 3.269, 9.458], [4.502, 2.638, 5.847], [7.608, 0.792, 7.779], [0.862, 3.185, 7.775], [8.03, 2.126, 8.65], [7.529, 7.577, 10.922], [0.63, 9.419, 11.845], [0.971, 5.061, 10.172], [9.959, 5.845, 7.816], [2.048, 3.235, 6.675], [8.967, 8.266, 10.729], [10.395, 0.1, 8.212], [6.935, 7.122, 9.519], [1.39, 3.783, 9.202], [3.802, 5.15, 6.043], [4.392, 9.657, 9.862], [5.884, 8.486, 13.931], [8.996, 0.065, 7.349], [3.808, 3.689, 16.53], [5.958, 2.992, 13.396], [0.916, 9.347, 7.951], [10.469, 4.328, 13.135], [5.808, 2.677, 9.922], [6.405, 8.706, 11.478], [6.688, 1.162, 6.462], [0.486, 4.625, 11.638], [2.917, 7.122, 7.559], [7.761, 6.276, 11.854], [3.202, 7.778, 20.94], [9.7, 9.018, 17.452], [4.986, 0.145, 12.144], [6.769, 0.253, 24.598], [0.139, 4.899, 18.357], [9.482, 1.861, 19.471], [8.699, 6.029, 22.958], [0.997, 0.704, 17.739], [2.272, 5.566, 17.773], [9.963, 3.989, 22.217], [5.853, 3.469, 14.944], [7.979, 3.147, 19.047], [8.533, 8.296, 18.962], [8.393, 5.585, 15.23], [9.535, 9.762, 15.604], [5.988, 6.137, 19.572], [0.249, 2.388, 21.125], [5.297, 5.829, 23.468], [9.81, 9.791, 19.813], [5.597, 2.386, 21.674], [4.713, 7.368, 18.571], [3.61, 9.42, 23.426], [5.91, 10.141, 19.889], [10.354, 5.891, 21.534], [7.636, 7.607, 22.252], [8.624, 4.068, 17.402], [6.483, 2.535, 17.407], [6.377, 4.044, 19.989], [6.681, 4.83, 24.442], [3.288, 1.836, 18.05], [0.401, 7.53, 22.722], [5.529, 9.872, 23.408], [2.746, 6.902, 19.253], [6.777, 8.359, 20.437], [7.443, 2.696, 22.508], [6.184, 6.18, 21.647], [3.917, 5.194, 19.807], [9.178, 7.548, 20.832], [2.021, 2.492, 22.343], [0.674, 6.466, 19.549], [2.773, 0.564, 22.17], [6.095, 7.9, 23.578], [0.742, 3.05, 13.664], [6.717, 0.449, 16.73], [1.269, 3.735, 19.917], [6.415, 0.285, 21.79], [4.655, 4.116, 22.444], [7.67, 10.191, 14.971], [3.543, 6.561, 23.97], [2.914, 4.087, 21.326], [1.895, 8.427, 13.995], [6.863, 10.278, 13.107], [8.578, 9.286, 22.869], [9.922, 0.821, 22.313], [1.554, 0.8, 20.436], [8.934, 2.416, 24.547], [2.66, 8.719, 18.118], [1.87, 5.655, 21.935], [4.49, 1.307, 22.994], [2.736, 0.115, 18.951], [6.301, 1.659, 19.724], [8.211, 0.945, 23.428], [8.804, 0.834, 16.914], [10.212, 9.325, 21.73], [8.336, 4.072, 23.643], [5.7, 4.968, 17.801], [3.963, 10.357, 20.595], [7.336, 9.886, 18.449], [2.493, 7.688, 22.726], [1.488, 9.619, 22.474], [4.852, 3.224, 18.61], [6.942, 4.649, 16.323], [10.391, 6.118, 16.618], [5.994, 8.69, 16.454], [1.883, 1.999, 16.976], [5.237, 0.919, 15.5], [7.628, 6.61, 18.502], [4.355, 8.608, 17.384], [9.832, 0.388, 18.371], [9.561, 7.796, 14.925], [4.786, 10.21, 18.091], [2.563, 1.76, 15.346], [4.025, 2.61, 20.393], [4.283, 2.355, 15.35], [6.3, 4.27, 12.502], [9.252, 4.592, 19.82], [2.469, 5.52, 15.164], [1.37, 1.52, 14.08], [4.01, 7.817, 15.534], [5.585, 7.797, 15.242], [9.722, 6.31, 15.263], [2.84, 6.955, 14.283], [6.904, 1.76, 13.114], [6.026, 6.369, 15.372]]}, "run_times": ["melt and quench of 2 cells with the learned potential PET-MAD, 64 runs (166 atoms): 2,057 to 5,194 s each on 4 vCPUs (AMD EPYC, Intel Xeon).", "r²SCAN relaxation, 127 runs (166 atoms): 99 to 726 s each on 16 vCPUs (AMD EPYC, Intel Xeon).", "HSE06 single point, 4 runs (166 atoms): 439 to 823 s each on 16 vCPUs (AMD EPYC, Intel Xeon)."]}